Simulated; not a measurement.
{"material": "amorphous Hf₅₄Ti₂₂Ta₁₃Zr₁₁ oxide", "nominal_atomic_percent": {"Hf": 17.62, "O": 67.37, "Ta": 4.24, "Ti": 7.18, "Zr": 3.59}, "how_its_cells_were_made": "The learned potential PET-MAD-S 1.6 cooled 6 melts of about 101 atoms (starting temperature 4100 to 4400 K) at 90 to 97 K/ps, with its pressure corrected to DFT's, to 45% of their starting temperature, and then to 300 K in a few ps. VASP, in r²SCAN+rVV10 without spin, then relaxed each glass's atoms and volume at 0 K. Springs kept the hot anions from pairing. So fast a quench leaves more disorder than a real glass has, and the composition may really crystallise or unmix.", "cell": "Number 1 of 6. One cell's values scatter about the glass's.", "atoms_in_the_cell": {"Hf": 18, "O": 68, "Ta": 4, "Ti": 7, "Zr": 4}, "structure": {"method": "A learned potential's quench, last relaxed in r²SCAN+rVV10 by our DFT code.", "cubic_cell_side_angstrom": 10.582, "positions_angstrom": {"Hf": [[7.92, 0.63, 1.97], [3.25, 9.34, 9.1], [4.01, 3.8, 9.03], [3.18, 6.54, 0.28], [6.98, 2.46, 10.07], [4.77, 8.27, 6.13], [10.5, 6.57, 2.06], [1.7, 5.95, 7.81], [0.26, 9.14, 10.49], [6.07, 5.53, 0.82], [7.27, 8.33, 3.84], [5.75, 3.86, 4.08], [8.77, 3.72, 2.0], [2.95, 3.83, 5.85], [9.92, 3.32, 7.86], [4.25, 1.73, 1.21], [5.37, 9.24, 1.0], [1.4, 2.11, 3.29]], "O": [[6.1, 7.29, 2.12], [8.53, 2.1, 0.72], [7.96, 4.67, 8.03], [0.68, 6.91, 4.05], [3.57, 10.07, 5.58], [0.06, 0.89, 4.34], [8.27, 7.75, 5.63], [1.65, 5.7, 1.48], [4.27, 5.59, 1.8], [9.9, 4.95, 0.72], [2.71, 1.76, 4.86], [7.68, 4.36, 0.07], [8.19, 2.19, 8.49], [0.4, 2.79, 9.56], [3.58, 5.02, 7.42], [0.55, 1.6, 7.33], [4.14, 4.93, 4.26], [5.66, 2.76, 8.46], [9.09, 10.49, 6.28], [9.73, 7.31, 0.18], [9.93, 9.22, 8.81], [4.12, 10.51, 2.75], [0.95, 8.45, 1.89], [5.83, 6.97, 4.57], [7.1, 6.71, 10.09], [2.66, 0.18, 7.79], [1.39, 9.31, 4.3], [5.19, 2.16, 3.11], [1.27, 3.8, 4.41], [6.65, 9.73, 2.49], [6.91, 4.57, 2.56], [6.72, 4.55, 5.74], [0.25, 6.95, 6.65], [5.96, 9.5, 5.0], [9.74, 5.07, 3.29], [4.02, 10.52, 0.06], [4.51, 7.99, 10.13], [2.13, 5.87, 5.67], [3.59, 8.04, 1.88], [2.86, 2.69, 7.68], [8.96, 2.71, 6.1], [6.23, 0.99, 0.79], [2.26, 5.04, 9.66], [1.51, 10.57, 9.93], [6.85, 1.37, 5.44], [9.7, 10.29, 1.36], [6.06, 7.01, 7.2], [3.39, 7.84, 4.37], [4.87, 2.77, 5.71], [4.97, 9.22, 7.94], [1.55, 0.19, 2.39], [2.71, 2.87, 1.98], [8.25, 2.15, 3.28], [2.89, 2.46, 10.19], [1.87, 7.86, 9.77], [4.7, 5.53, 9.89], [8.53, 7.1, 8.12], [6.83, 9.28, 10.29], [7.54, 9.36, 7.73], [2.83, 7.8, 7.14], [10.38, 5.28, 8.73], [5.24, 3.31, 0.38], [0.11, 2.88, 1.98], [8.61, 10.2, 3.78], [0.92, 4.24, 6.81], [0.62, 9.23, 6.47], [9.22, 8.04, 2.94], [9.14, 5.26, 5.85]], "Ta": [[8.84, 5.86, 9.72], [0.21, 5.31, 5.05], [10.38, 9.7, 3.1], [9.29, 8.74, 7.09]], "Ti": [[8.74, 1.18, 5.1], [4.48, 6.69, 3.32], [6.56, 8.31, 8.75], [1.76, 1.56, 8.8], [1.64, 7.81, 5.56], [7.63, 6.05, 6.67], [2.72, 9.32, 2.91]], "Zr": [[1.65, 0.34, 6.05], [1.31, 3.79, 0.58], [4.88, 0.78, 4.72], [6.92, 2.87, 6.87]]}}, "density": {"method": "The volume that VASP's r²SCAN+rVV10 gave after the learned potential's quench.", "known_error": "It was 4% from the measured density (root mean square) in 45 oxide glasses and dense films.", "g_per_cm3": 8.02}, "thermal_conductivity": {"method": "Calculated by the harmonic theory of Allen and Feldman, in r²SCAN+rVV10 without spin, by our plane-wave PAW DFT code. That relaxed the cell's atoms again at its volume, to 0.003 eV/Å, and found its force constants by perturbation theory, at 500 eV and Γ. They were interpolated to 4×4×4 wavevectors, with the long-ranged forces of the Born charges. A mode's diffusivity sums its couplings to the others by the heat flux, and we gave that sum's delta function a Gaussian's standard deviation of 1.2 meV, which is four spacings of the lower half of the modes. The modes have Bose–Einstein statistics, and the structure is frozen at every temperature. Anharmonicity, the long free paths of sound waves, any electrons' heat and a film's interfaces are left out.", "known_error": "It usually reads low, and it failed its check on films. For about 55 bulk oxide glasses at room temperature, it gave a median 0.8 of the measured value, and 0.65 to 1.1 for eight in ten. About a quarter of those were measured as diffusivities, which we multiplied by our own heat capacities. For 19 oxide and nitride films the median was 0.8 too, but that range was 0.5 to 1.6, and it predicted the changes between one laboratory's films no better than assuming none. In–Zn and In–Ga–Zn oxides read 0.45 to 0.75, and no oxide of Hf or Zr could be checked. Other temperatures are nearly unchecked, and the cold values can be much lower still, as Si₃N₄'s was at 100 K.", "at_300_k_w_per_m_k": 0.91, "along_x_y_and_z_at_300_k_w_per_m_k": [0.908, 0.896, 0.926], "by_temperature_w_per_m_k": {"100 K": 0.41, "150 K": 0.589, "200 K": 0.731, "250 K": 0.835, "300 K": 0.91, "400 K": 1.0, "500 K": 1.06, "600 K": 1.09}}, "dielectric_response": {"method": "Perturbation theory in r²SCAN+rVV10 by our DFT code, on a shifted 2×2×2 mesh, with the ions' part from the harmonic modes at Γ. One soft mode can dominate that part in a cell.", "known_error": "These weren't themselves checked against measurements. In 356 oxide cells both constants were a median 2% above those of a method in VASP, whose static constant erred by about 25% against measured oxides. That one was 1.6 to 1.8 times too high for five of nine films with much La or Zr, and only 0.4 to 0.6 of the four highest measured constants, those of Nb₂O₅, SrTa₂O₆, LaLuO₃ and a bismuth borate.", "electronic_dielectric_constant": 4.87, "static_dielectric_constant": 23.1, "mean_born_charges_e": {"Hf": 5.18, "O": -2.55, "Ta": 6.18, "Ti": 5.03, "Zr": 5.11}}, "run_times": ["r²SCAN+rVV10 relaxation, perturbation theory with a field and Allen–Feldman sums in our DFT code (101 atoms): 766 s on 16 vCPUs (AMD EPYC)."]}